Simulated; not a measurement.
{"formula": "CoTa3(PO4)6", "space_group": "P1", "property": "orbital make-up of the electronic states", "method": {"name": "r²SCAN+U (U = 2.3 eV on Co), with Löwdin's projections of the states", "program": "our DFT code", "known_error": "In our tests on eleven compounds of Cr to Ni, VASP's U, which acts on other orbitals than our DFT code's, gave the d states 1 to 9 points more of the valence edge, in one made the lowest empty state another band's, and moved the d states' centre up by up to 0.4 eV and the anion's p down by up to 0.6 in the five where those were compared, while another choice of orbitals often changes a share by 10 to 60% of itself."}, "notes": ["Our DFT code projects the states on free atoms' orbitals, made orthogonal by Löwdin's method, and our own script averages over energy, so counts and shares are approximate.", "A shell's centre is the mean energy of the middle 80% of its filled states, over all its element's atoms, and its marks are the means around their 10% and 90% points. Its count includes its share of the bonds, so a formally empty shell has one too.", "What a shell has below the lowest energy that is counted, as in the 2s bands of N, O and F, is left out, so its count can be short.", "Energies are from the valence-band top, and states are counted down to −12 eV. A shell may have gaps between its marks, so its centre is a mean and needn't be a level. Weight in a distant band can pull a mark far out, and the centre too.", "The U lowers the filled states of the shell that it acts on and raises the empty ones, so these figures depend on its size.", "The shares of the highest filled and the lowest empty state are means over any states that are degenerate with them. Those within 0.3 eV can differ, since a flatter band nearby can outweigh that state.", "The rest of the states lies in shells that aren't named, such as most elements' outer s, or in no orbital, as between the atoms. Most metals' empty p shells aren't projected on, so their neighbours' counts and shares take in part of that weight.", "These states are calculated without spin–orbit coupling, which would split Ta 5d.", "The remaining notes are on the crystal's structure and ground state.", "In our tests on oxides, the gap in r²SCAN with a U missed measured ones by 0.5 eV on average, and was about as often too wide as too narrow.", "r²SCAN+U can choose the wrong magnetic order, or give one to a crystal that really has none.", "With a U, an order of the d orbitals can distort a crystal far more than it really does."], "caution": "The crystal's structure or ground state is in some doubt; see the notes after the results.", "values": {"filled_shells": {"Co 3d": {"electrons_per_atom": 6.7, "centre_eV": -4.6, "lower_mark_eV": -7.1, "upper_mark_eV": -0.9}, "Ta 5d": {"electrons_per_atom": 2.3, "centre_eV": -4.78, "lower_mark_eV": -8.5, "upper_mark_eV": -1.9}, "P 3p": {"electrons_per_atom": 1.0, "centre_eV": -5.25, "lower_mark_eV": -7.2, "upper_mark_eV": -2.1}, "O 2p": {"electrons_per_atom": 5.0, "centre_eV": -3.0, "lower_mark_eV": -6.9, "upper_mark_eV": -0.5}}, "shares_within_0.3_eV_of_the_valence_band_top_percent": {"O 2p": 93, "Co 3d": 4, "P 3p": 1, "Ta 5d": 1, "the rest": 1}, "shares_within_0.3_eV_of_the_conduction_band_bottom_percent": {"Co 3d": 83, "O 2p": 13, "P 3p": 1, "Ta 5d": 1, "the rest": 1}, "shares_of_the_highest_filled_state_percent": {"O 2p": 93, "Co 3d": 5, "P 3p": 1, "the rest": 1}, "shares_of_the_lowest_empty_state_percent": {"Co 3d": 81, "O 2p": 15, "P 3p": 1, "Ta 5d": 1, "the rest": 2}, "other_spins_edge_below_the_valence_band_top_eV": 0.01, "other_spins_edge_above_the_conduction_band_bottom_eV": 2.29, "top_and_bottom_have_opposite_spins": false}, "structure": {"cell": {"a": 8.606, "b": 8.613, "c": 8.908, "alpha": 118.64, "beta": 90.25, "gamma": 119.93}, "sites": [["Co", "1a", 0, 0, 0], ["Ta", "1a", 0.2152, 0.4291, 0.6481], ["Ta", "1a", 0.4992, 0.9967, 0.4967], ["Ta", "1a", 0.7146, 0.4271, 0.1423], ["P", "1a", 0.1089, 0.4872, 0.3126], ["P", "1a", 0.318, 0.2056, 0.8225], ["P", "1a", 0.3802, 0.2045, 0.3138], ["P", "1a", 0.6134, 0.9314, 0.8255], ["P", "1a", 0.8241, 0.9309, 0.3134], ["P", "1a", 0.8902, 0.5024, 0.8221], ["O", "1a", 0.0727, 0.5137, 0.796], ["O", "1a", 0.1083, 0.3144, 0.1513], ["O", "1a", 0.1409, 0.4931, 0.4861], ["O", "1a", 0.1565, 0.0464, 0.8449], ["O", "1a", 0.2037, 0.049, 0.1542], ["O", "1a", 0.2692, 0.7078, 0.3518], ["O", "1a", 0.2779, 0.3487, 0.7963], ["O", "1a", 0.3573, 0.3448, 0.4886], ["O", "1a", 0.3613, 0.0872, 0.6525], ["O", "1a", 0.4359, 0.0757, 0.3462], ["O", "1a", 0.4444, 0.7208, 0.7964], ["O", "1a", 0.5019, 0.3633, 0.9838], ["O", "1a", 0.5516, 0.3601, 0.2853], ["O", "1a", 0.5681, 0.9262, 0.6552], ["O", "1a", 0.6173, 0.1176, 0.9862], ["O", "1a", 0.6409, 0.9074, 0.3501], ["O", "1a", 0.7276, 0.2907, 0.6508], ["O", "1a", 0.7956, 0.9502, 0.8515], ["O", "1a", 0.8099, 0.7311, 0.2848], ["O", "1a", 0.8399, 0.9472, 0.1545], ["O", "1a", 0.8623, 0.4772, 0.9823], ["O", "1a", 0.8972, 0.6886, 0.8453], ["O", "1a", 0.9238, 0.4742, 0.2858], ["O", "1a", 0.9901, 0.1282, 0.4882]], "relaxed_in": "r²SCAN+U (U = 2.3 eV on Co)", "starting_structure": "a guess, made by putting other elements into another crystal's structure, and relaxing or resizing it with learned potentials"}, "ground_state": {"method": "r²SCAN+U", "program": "our DFT code", "energy_above_hull_meV_per_atom": 0, "magnetic_order": "ferromagnetic", "kind_of_order_is_decided_in_this_method": false}, "notes_on_the_results": {"notes": ["The remaining notes are on the crystal's structure and ground state.", "The crystal's structure is within 0.1 Å of space group R3.", "The crystal's relaxation began in space group R3 with 34 atoms in the primitive cell, and didn't keep that symmetry.", "The magnetic order is undecided, since the lowest states are too close to rank with confidence. The spins lie 8.6 Å or more apart and hardly couple, so they would be paramagnetic at all but the lowest temperatures.", "The electrons with a U may settle in several states, and this is the lowest that a search found in this cell."]}, "run_times": {"this_property": ["Our DFT code, r²SCAN+U single point with density of states (34 atoms, 4×4×4 k-mesh, 576-point k-mesh for the density of states, spin-polarised): 10 min on 16 vCPUs (AMD EPYC)."]}}